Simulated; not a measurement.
{"formula": "AgRhTeO6", "space_group": "P-31c", "property": "plasma frequency and Fermi velocity", "method": {"name": "r²SCAN", "program": "The DFT code and BoltzTraP2 26.3.1", "known_error": "In our tests on 28 metals, its plasma frequencies missed the measured ones by 13% in the median and were mostly too high, most of all in the magnets Fe and FeSn, at 1.7 and 2.6 times the measured."}, "notes": ["BoltzTraP2 interpolated the bands from 709 irreducible k-points. The sums over the Fermi surface are at 300 K, without spin–orbit coupling, averaged over magnetic domains. The plasma frequency is Drude's, unscreened. All electrons are taken to have one mean free path λ, which isn't calculated. Correlations that make electrons heavier are left out.", "These are the figures of the magnetic order that is given, and can change much with that order.", "The remaining notes are on the crystal's structure and ground state.", "Without a U, r²SCAN can turn an insulating oxide or halide with moments into a metal.", "The magnetic orders were compared without spin–orbit coupling, which is strong on Rh, and can change which is lowest.", "r²SCAN can give a metal moments that are too large, or that the real one lacks, and can choose the wrong order."], "caution": "The crystal's structure or ground state is in some doubt; see the notes after the results.", "values": {"plasma_frequency_eV": 0.83, "rms_fermi_velocity_1e5_m_per_s": 0.94, "resistivity_times_mean_free_path_1e-16_ohm_m2": 72.3, "lowest_plasma_frequency_eV": 0.83, "highest_plasma_frequency_eV": 0.85, "resistivity_times_mean_free_path_along_best_axis_1e-16_ohm_m2": 71.6, "resistivity_times_mean_free_path_along_worst_axis_1e-16_ohm_m2": 73.7}, "structure": {"cell": {"a": 5.178, "c": 9.551}, "sites": [["Ag", "2b", 0, 0, 0], ["Rh", "2c", "1/3", "2/3", 0.25], ["Te", "2d", "2/3", "1/3", 0.25], ["O", "12i", 0.0029, 0.372, 0.6371]], "relaxed_in": "r²SCAN", "starting_structure": "a calculated one from the Alexandria database"}, "ground_state": {"method": "r²SCAN", "program": "dft", "energy_above_hull_meV_per_atom": 40, "magnetic_order": "antiferromagnetic"}, "notes_on_the_results": {"notes": ["The plasma frequency is 0.83 eV in the ab plane and 0.85 along c, with a root mean square of 0.83. On their own k-mesh, these sums have 0.37 states per eV and atom at the Fermi level.", "The resistivity times λ is 71.6 × 10⁻¹⁶ Ω m² in the ab plane and 73.7 along c, with a harmonic mean of 72.3.", "The remaining notes are on the crystal's structure and ground state.", "A distortion to a lower symmetry strains the crystal by up to 2.1% and shifts atoms by up to 0.05 Å, which is averaged out in the structure that is given."]}, "run_times": {"this_property": ["r²SCAN single point with band energies, 6 runs (18 atoms, 432 k-points, spin-polarised): from 90 s (bands at 102 k-points) to 2.2 min (bands at 355 k-points) on 16 vCPUs (AMD EPYC), summing to 12 min.", "BoltzTraP2, band interpolation and Boltzmann transport, 3 runs (18 atoms, 12 bands): from 3 s (102 irreducible k-points) to 7 s (709 irreducible k-points) on 4 vCPUs (AMD EPYC), summing to 14 s.", "Together these used 3.2 vCPU-hours."]}}